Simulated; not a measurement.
{"formula": "NdMo6S8", "space_group": "R-3", "property": "Bader charges", "method": {"name": "r²SCAN, with Bader's analysis of the density", "program": "our DFT code", "known_error": "In our tests on ten compounds of lanthanides with 4f in the core, our DFT code's charge on the lanthanide was 0.03 to 0.08 e higher than VASP's, and no other element's differed by more."}, "notes": ["Sites are numbered by element in the order of the structure's list, and are given only where an element's atoms differ by 0.05 e or more.", "A Bader charge is not an oxidation state: in a salt it's usually smaller, and in an alloy it also counts how the atoms share the space.", "Our own script averages the atoms' charges, and gives any maximum of the density on a bond between two like atoms of a non-metal or metalloid to those atoms.", "Electrons between the atoms, as in an electride, count as an atom's unless the density has a maximum there.", "The remaining notes are on the crystal's structure and ground state.", "Nd is calculated as trivalent, with its 4f electrons held in the core, so their moment and levels are left out. Its PAW file is pslibrary's, regenerated with an added f projector that was set by agreement with VASP."], "values": {"mean_charges_e": {"Nd": 2.01, "Mo": 0.99, "S": -0.99}, "charges_of_unlike_sites_e": {"S1": -0.94, "S2": -1.01}, "mean_basin_volumes_Å3": {"Nd": 19.5, "Mo": 13.2, "S": 22.5}}, "structure": {"cell": {"a": 9.166, "c": 11.486}, "sites": [["Nd", "3a", 0, 0, 0], ["Mo", "18f", 0.016, 0.1743, 0.4038], ["S", "6c", 0, 0, 0.2429], ["S", "18f", 0.0015, 0.3763, 0.2507]], "relaxed_in": "r²SCAN", "starting_structure": "a calculated one from the Materials Project"}, "ground_state": {"method": "r²SCAN", "program": "our DFT code", "energy_above_hull_meV_per_atom": 0, "magnetic_order_without_4f_moments": "none"}, "notes_on_the_results": {"notes": ["The remaining notes are on the crystal's structure and ground state.", "The ground state's Fermi level lies about 0.2 eV below a gap of about 1.0 eV, with 1 hole between them for every 15 atoms."]}, "run_times": {"this_property": ["Our DFT code, r²SCAN single point with Bader charges (15 atoms, 432 k-points): 17 s on 16 vCPUs (AMD EPYC)."]}}